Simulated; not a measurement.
{"formula": "Cs2CdSnF6", "space_group": "P4/mmm", "property": "effective masses", "method": {"name": "r²SCAN without spin–orbit coupling or phonons, as the bare bands' conductivity masses, averaged over each edge's carriers at 300 K", "program": "The DFT code and BoltzTraP2 26.3.1", "known_error": "In our tests against HSE06 with spin–orbit coupling, r²SCAN's mean masses were 8% off for the electrons of 12 semiconductors and 13% off for the holes of nine, which were mostly too light."}, "notes": ["A carrier's mass is the harmonic mean over directions.", "The distance to the next band is the least at one k-point, among the states within 0.1 eV of the edge.", "The remaining notes are on the crystal's structure and ground state.", "The gap of a halide in r²SCAN is typically 25 to 35% too narrow, by our tests."], "structure": {"cell": {"a": 4.616, "c": 9.204}, "sites": [["Cs", "2g", 0, 0, 0.2374], ["Cd", "1c", 0.5, 0.5, 0], ["Sn", "1d", 0.5, 0.5, 0.5], ["F", "2e", 0, 0.5, 0.5], ["F", "2f", 0, 0.5, 0], ["F", "2h", 0.5, 0.5, 0.2374]], "relaxed_in": "r²SCAN", "starting_structure": "a calculated one from the Alexandria database"}, "values": {"electron_mass_mₑ": 0.53, "electron_masses_by_direction_mₑ": {"in the ab plane": 0.63, "along c": 0.4}, "electron_density_of_states_mass_mₑ": 0.54, "effective_density_of_conduction_states_at_300_K_per_cm3": 9.9e+18, "conduction_bottom_at": "Z", "distance_to_the_next_conduction_band_eV": 2.83, "hole_mass_mₑ": 0.45, "hole_masses_by_direction_mₑ": {"in the ab plane": 0.31, "along c": 5.7}, "hole_density_of_states_mass_mₑ": 0.71, "effective_density_of_valence_states_at_300_K_per_cm3": 1.5e+19, "valence_top_at": "M", "distance_to_the_next_valence_band_eV": "over 3"}, "ground_state": {"method": "r²SCAN", "program": "dft", "energy_above_hull_meV_per_atom": 75, "magnetic_order": "none"}, "notes_on_the_results": {"notes": ["Holes, whose edge lies at M: 0.31 mₑ in the ab plane and 5.74 along c, with a harmonic mean of 0.45. Their density-of-states mass, with all bands and valleys, is 0.71 mₑ. At the edge's own wavevector, the next band lies 3.64 eV lower. Among the states within 0.1 eV of the edge, that vertical distance falls to about 3.56 eV."]}, "run_times": {"this_property": ["r²SCAN single point with band energies, 2 runs (10 atoms, 75 k-points): 15 s (bands at 40 k-points) and 15 s (bands at 109 k-points) on 4 vCPUs (Intel Xeon).", "r²SCAN single point with band energies, 4 runs (10 atoms, 75 k-points): from 7 s (bands at 161 k-points) to 13 s (bands at 148 k-points) on 16 vCPUs (Intel Xeon), summing to 42 s.", "BoltzTraP2, band interpolation and Boltzmann transport (10 atoms, 2 bands, 418 irreducible k-points): 15 s on 4 vCPUs (AMD EPYC).", "Together these used 14 vCPU-minutes."]}}